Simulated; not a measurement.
{"formula": "V3Zn3C", "space_group": "Fd-3m", "property": "orbital make-up of the electronic states", "method": {"name": "r²SCAN, with Löwdin's projections of the states", "program": "our DFT code", "known_error": "In our tests on 61 crystals, our DFT code and VASP agreed within 0.05 eV on a centre and 1 point on a share nine times in ten, but another choice of orbitals often changes a share by 10 to 60% of itself, and typically moves a centre by 0.1 eV, or by 0.3 for an early metal's d and 0.7 for a metal's p."}, "notes": ["Our DFT code projects the states on free atoms' orbitals, made orthogonal by Löwdin's method, and our own script averages over energy, so counts and shares are approximate.", "A shell's centre is the mean energy of the middle 80% of its filled states, over all its element's atoms, and its marks are the means around their 10% and 90% points. Its count includes its share of the bonds, so a formally empty shell has one too.", "In our tests against measurement (in arXiv:1505.05245 and arXiv:2007.11150), r²SCAN put the d states of Zn and Cd 1.6 to 3.2 eV too high.", "Energies are from the Fermi level, and states are counted down to −17 eV. A shell may have gaps between its marks, so its centre is a mean and needn't be a level. Weight in a distant band can pull a mark far out, and the centre too.", "Densities of states are of both spins, and are converged to about 5%, except beside narrow peaks and in dips. Those at the Fermi level are averaged over about 0.1 eV, so beside a steep edge they take in its tail.", "The rest of the states lies in shells that aren't named, such as most elements' outer s, or in no orbital, as between the atoms. Most metals' empty p shells aren't projected on, so their neighbours' counts and shares take in part of that weight."], "values": {"filled_shells": {"V 3d": {"electrons_per_atom": 4.0, "centre_eV": -1.98, "lower_mark_eV": -5.3, "upper_mark_eV": -0.4}, "Zn 3d": {"electrons_per_atom": 9.9, "centre_eV": -7.7, "lower_mark_eV": -8.4, "upper_mark_eV": -7.0}, "C 2p": {"electrons_per_atom": 3.4, "centre_eV": -4.24, "lower_mark_eV": -5.8, "upper_mark_eV": -2.9}}, "states_at_the_fermi_level_per_eV_per_atom": 0.32, "mean_states_per_eV_per_atom_in_ranges_from_the_fermi_level": {"−1.5 to 0 eV": 0.67, "−0.3 to 0 eV": 0.46, "0 to 0.3 eV": 0.56, "0 to 1.5 eV": 0.79}, "shares_at_the_fermi_level_percent": {"V 3d": 85, "C 2p": 2, "Zn 3d": 1, "the rest": 12}, "states_at_the_fermi_level_per_eV_per_atom_of_its_element": {"V 3d": 0.62, "Zn 3d": 0.008, "C 2p": 0.039}}, "structure": {"origin_choice": 2, "cell": {"a": 11.089}, "sites": [["V", "48f", 0.449, 0.125, 0.125], ["Zn", "16c", 0, 0, 0], ["Zn", "32e", 0.2103, 0.2103, 0.2103], ["C", "16d", 0.5, 0.5, 0.5]], "relaxed_in": "r²SCAN", "starting_structure": "a calculated one from the Alexandria database"}, "ground_state": {"method": "r²SCAN", "program": "our DFT code", "energy_above_hull_meV_per_atom": 3, "magnetic_order": "none"}, "notes_on_the_results": {"notes": ["Within 1.5 eV of the Fermi level the density of states, per eV and atom and averaged over about 0.1 eV, is highest (1.43) at +1.05 eV. Within 1.5 eV of the Fermi level it is lowest (0.32) at the Fermi level."]}, "run_times": {"this_property": ["Our DFT code, r²SCAN single point with density of states (28 atoms, 6×6×6 k-mesh, 10×10×10 k-mesh for the density of states): 20 s on 16 vCPUs (AMD EPYC)."]}}